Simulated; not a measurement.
{"formula": "Cs2SO4", "space_group": "Pnma", "property": "band gap under pressure", "method": {"name": "r²SCAN, from cells of slightly less and more volume with the shape and atoms relaxed, at 0 K", "program": "dft", "known_error": "In our tests of r²SCAN on nine mostly stiff crystals without moments, the gap's dE/d ln V was on average 1.0 eV from the measured one and its dE/dP 7 meV per GPa, though a soft crystal's error per GPa can be many times that."}, "notes": ["The remaining notes are on the crystal's structure and ground state.", "The gap in r²SCAN is typically 20 to 30% too narrow, by our tests."], "caution": "The crystal's structure or ground state is in some doubt; see the notes after the results.", "structure": {"cell": {"a": 8.279, "b": 6.259, "c": 10.962}, "sites": [["Cs", "4c", 0.0121, 0.25, 0.1982], ["Cs", "4c", 0.3264, 0.25, 0.9086], ["S", "4c", 0.2587, 0.25, 0.5828], ["O", "4c", 0.2026, 0.25, 0.4536], ["O", "4c", 0.4376, 0.25, 0.5881], ["O", "8d", 0.1949, 0.056, 0.6448]], "relaxed_in": "r²SCAN", "starting_structure": "a measured one from the Crystallography Open Database"}, "values": {"gap_slope_with_pressure_meV_per_GPa": 232, "gap_slope_with_log_volume_eV": -6.24, "least_direct_gap_slope_with_log_volume_eV": -6.43, "hydrostatic_bulk_modulus_GPa": 26.9}, "measured": ["Measured: bulk modulus 28.4 GPa."], "ground_state": {"method": "r²SCAN", "program": "dft", "energy_above_hull_meV_per_atom": 0, "band_gap_eV": 6.04, "magnetic_order": "none"}, "notes_on_the_results": {"notes": ["With 2% less and more volume (steps of 0.02 in ln V), and the shape and atoms relaxed, the pressure changes by +0.57 and −0.50 GPa, which is a bulk modulus of 26.9 GPa. Each 1% of volume changes a by 0.40%, b by 0.28% and c by 0.32%.", "The r²SCAN gap changes by +126 meV when squeezed and by −124 meV when stretched, so dE/d ln V is −6.24 eV and dE/dP is 232.3 meV per GPa.", "The least direct gap changes by +130 meV when squeezed and by −127 meV when stretched, so its dE/d ln V is −6.43 eV and its dE/dP is 239.1 meV per GPa.", "The remaining notes are on the crystal's structure and ground state.", "Learned potentials relaxed some other structures of this formula and put them higher, and DFT didn't calculate them, so one may still be lower."]}, "run_times": {"this_property": ["r²SCAN relaxation in a fixed cell, 8 runs (28 atoms, 72 k-points): from 17 s (2 steps) to 30 s (5 steps) on 16 vCPUs (AMD EPYC), summing to 3.0 min.", "r²SCAN single point with band energies, 3 runs (28 atoms, bands at 35 k-points): from 15 s (16 k-points) to 18 s (24 k-points) on 16 vCPUs (AMD EPYC), summing to 49 s.", "Together these used 61 vCPU-minutes."]}}